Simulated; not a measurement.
{"material": "amorphous Zr₅₀Ti₃₀La₂₀ oxide", "nominal_atomic_percent": {"La": 6.9, "O": 65.52, "Ti": 10.34, "Zr": 17.24}, "how_its_cells_were_made": "The learned potential PET-MAD-S 1.6 cooled 6 melts of about 98 atoms (starting temperature 3700 to 4200 K) at 82 to 93 K/ps, with its pressure corrected to DFT's, to 45% of their starting temperature, and then to 300 K in a few ps. VASP, in r²SCAN+rVV10 without spin, then relaxed each glass's atoms and volume at 0 K. Springs kept the hot anions from pairing. So fast a quench leaves more disorder than a real glass has, and the composition may really crystallise or unmix.", "cell": "Number 1 of 6. One cell's values scatter about the glass's.", "atoms_in_the_cell": {"La": 6, "O": 63, "Ti": 10, "Zr": 17}, "structure": {"method": "A learned potential's quench, last relaxed in r²SCAN+rVV10 by our DFT code.", "cubic_cell_side_angstrom": 10.61, "positions_angstrom": {"La": [[7.81, 8.92, 0.49], [9.63, 9.14, 3.77], [3.94, 1.31, 5.34], [1.76, 2.54, 8.59], [0.54, 3.46, 1.86], [5.79, 7.04, 3.84]], "O": [[3.34, 3.13, 0.45], [0.58, 0.49, 9.46], [2.47, 2.67, 3.29], [9.5, 1.91, 1.36], [6.21, 1.72, 0.0], [0.39, 5.74, 6.63], [8.6, 4.3, 6.24], [1.69, 1.51, 6.33], [6.68, 4.44, 7.99], [1.65, 5.06, 4.71], [2.79, 6.17, 0.05], [2.35, 5.16, 2.19], [6.01, 10.25, 4.4], [3.16, 9.74, 5.09], [1.17, 8.08, 5.82], [7.9, 7.65, 2.59], [6.65, 7.06, 8.5], [3.82, 7.66, 2.21], [6.05, 5.17, 5.56], [10.6, 6.46, 0.42], [4.02, 3.75, 5.33], [2.09, 8.69, 0.46], [8.08, 6.42, 0.2], [1.54, 7.27, 8.27], [6.27, 2.22, 5.54], [7.56, 5.12, 3.41], [5.21, 10.48, 7.14], [1.26, 8.2, 3.13], [10.15, 9.48, 1.4], [10.28, 3.25, 4.23], [9.15, 6.1, 8.36], [4.64, 5.19, 9.36], [10.46, 9.85, 6.84], [6.26, 4.43, 0.61], [8.74, 0.56, 5.17], [7.35, 1.5, 7.91], [10.1, 8.76, 9.06], [6.33, 7.79, 6.01], [5.85, 9.56, 9.54], [2.71, 4.8, 7.68], [8.69, 0.33, 10.2], [9.08, 4.41, 1.14], [10.2, 6.03, 3.08], [1.36, 1.32, 1.24], [4.78, 4.75, 2.95], [4.87, 1.81, 3.06], [5.79, 9.83, 1.57], [3.32, 10.12, 2.39], [4.26, 2.43, 7.95], [3.77, 8.18, 9.18], [9.85, 2.07, 7.42], [8.56, 3.55, 9.46], [8.98, 7.02, 5.68], [0.68, 0.09, 4.44], [3.71, 0.35, 10.37], [8.07, 10.43, 2.54], [4.17, 6.69, 7.2], [2.49, 10.04, 7.69], [3.52, 7.11, 4.61], [5.56, 7.11, 0.45], [7.84, 9.58, 7.44], [0.51, 4.07, 9.86], [7.22, 2.41, 2.68]], "Ti": [[6.46, 5.94, 10.06], [10.37, 0.47, 0.65], [3.15, 6.36, 8.9], [9.71, 5.23, 9.95], [6.44, 0.44, 2.8], [2.92, 8.69, 3.56], [8.59, 5.96, 2.17], [3.03, 4.29, 3.79], [8.17, 3.17, 7.75], [1.57, 9.96, 6.11]], "Zr": [[7.73, 2.78, 0.73], [1.55, 9.21, 9.24], [4.15, 4.83, 0.87], [7.0, 0.28, 6.08], [1.51, 6.98, 1.53], [3.34, 1.37, 1.63], [7.42, 6.13, 6.79], [6.19, 3.55, 4.01], [10.23, 7.59, 7.33], [9.25, 0.14, 8.3], [2.33, 6.42, 6.11], [5.38, 8.47, 7.74], [10.06, 5.15, 5.0], [4.25, 8.91, 0.57], [4.74, 4.31, 7.25], [5.28, 0.89, 9.11], [10.43, 1.64, 5.38]]}}, "density": {"method": "The volume that VASP's r²SCAN+rVV10 gave after the learned potential's quench.", "known_error": "It was 4% from the measured density (root mean square) in 45 oxide glasses and dense films.", "g_per_cm3": 5.38}, "thermal_conductivity": {"method": "Calculated by the harmonic theory of Allen and Feldman, in r²SCAN+rVV10 without spin, by our plane-wave PAW DFT code. That relaxed the cell's atoms again at its volume, to 0.003 eV/Å, and found its force constants by perturbation theory, at 500 eV and Γ. They were interpolated to 4×4×4 wavevectors, with the long-ranged forces of the Born charges. A mode's diffusivity sums its couplings to the others by the heat flux, and we gave that sum's delta function a Gaussian's standard deviation of 1.2 meV, which is four spacings of the lower half of the modes. The modes have Bose–Einstein statistics, and the structure is frozen at every temperature. Anharmonicity, the long free paths of sound waves, any electrons' heat and a film's interfaces are left out.", "known_error": "It usually reads low, and it failed its check on films. For about 55 bulk oxide glasses at room temperature, it gave a median 0.8 of the measured value, and 0.65 to 1.1 for eight in ten. About a quarter of those were measured as diffusivities, which we multiplied by our own heat capacities. For 19 oxide and nitride films the median was 0.8 too, but that range was 0.5 to 1.6, and it predicted the changes between one laboratory's films no better than assuming none. In–Zn and In–Ga–Zn oxides read 0.45 to 0.75, and no oxide of Hf or Zr could be checked. Other temperatures are nearly unchecked, and the cold values can be much lower still, as Si₃N₄'s was at 100 K.", "cautions": ["Some of these results are doubtful; see the notes after them."], "at_300_k_w_per_m_k": 0.985, "along_x_y_and_z_at_300_k_w_per_m_k": [0.993, 0.948, 1.01], "by_temperature_w_per_m_k": {"100 K": 0.471, "150 K": 0.666, "200 K": 0.809, "250 K": 0.912, "300 K": 0.985, "400 K": 1.08, "500 K": 1.13, "600 K": 1.16}, "notes_on_the_results": {"cautions": ["In this cell, some interpolated modes away from Γ are imaginary, and are left out."]}}, "dielectric_response": {"method": "Perturbation theory in r²SCAN+rVV10 by our DFT code, on a shifted 2×2×2 mesh, with the ions' part from the harmonic modes at Γ. One soft mode can dominate that part in a cell.", "known_error": "These weren't themselves checked against measurements. In 356 oxide cells both constants were a median 2% above those of a method in VASP, whose static constant erred by about 25% against measured oxides. That one was 1.6 to 1.8 times too high for five of nine films with much La or Zr, and only 0.4 to 0.6 of the four highest measured constants, those of Nb₂O₅, SrTa₂O₆, LaLuO₃ and a bismuth borate.", "electronic_dielectric_constant": 4.91, "static_dielectric_constant": 27.9, "mean_born_charges_e": {"La": 4.4, "O": -2.6, "Ti": 4.86, "Zr": 5.23}}, "run_times": ["r²SCAN+rVV10 relaxation, perturbation theory with a field and Allen–Feldman sums in our DFT code (96 atoms): 477 s on 16 vCPUs (AMD EPYC)."]}